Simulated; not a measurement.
{"formula": "HfS2", "space_group": "Fd-3m", "property": "Seebeck coefficient against doping and temperature", "of": {"carriers": "electrons"}, "method": {"name": "Boltzmann equation at a constant relaxation time, on r²SCAN's bands with spin–orbit coupling", "program": "The DFT code and BoltzTraP2 26.3.1", "known_error": "In our tests on 18 doped crystals with gaps under 1 eV in r²SCAN, it missed 76 measured coefficients by 24 μV/K in the median, and nine in ten by under 100."}, "notes": ["BoltzTraP2 interpolated the bands from 38 k-points that symmetry leaves distinct, and misses further points near the edges by about 1 meV.", "Each mass is that of one parabolic band with as many electrons and the same conductivity or Seebeck coefficient. Those are of the electrons alone, and count the undoped crystal's own among them.", "While one sign of carrier conducts, the coefficient depends on how the relaxation time changes with energy, and not on its length. The second set of values has scattering in proportion to the density of states, which in doped crystals missed measurements by more, nearly always falling short, and sometimes had the wrong sign.", "The highest power factor is sought among the dopings of 10¹⁷ to 10²¹ per cm³ that give the coefficient the carriers' own sign, and leave the Fermi level within 0.5 eV of the gap.", "Doping only moves the Fermi level in the static crystal's bands, which is crude at 10²¹ per cm³. Phonon drag and polarons are left out, and whether the crystal can be so doped or so heated isn't calculated."], "caution": "Some of these results are doubtful; see the notes after them.", "values": {"net_doping_per_cm3": [1e+18, 1e+19, 1e+20, 1e+21], "seebeck_coefficient_microvolt_per_K": {"300 K": [-420, -229, -80, -25], "600 K": [-516, -320, -145, -49], "900 K": [-492, -378, -195, -73]}, "seebeck_coefficient_with_scattering_by_density_of_states_microvolt_per_K": {"300 K": [-364, -178, -44, -5], "600 K": [-456, -261, -91, -10], "900 K": [-483, -313, -131, -17]}, "conductivity_over_relaxation_time_1e18_per_ohm_m_s": {"300 K": [0.075, 0.74, 6.6, 44], "600 K": [0.068, 0.67, 6.2, 44], "900 K": [0.076, 0.62, 5.8, 42]}, "undoped_seebeck_coefficient_microvolt_per_K": {"600 K": -378, "900 K": -259}, "undoped_seebeck_coefficient_with_scattering_by_density_of_states_microvolt_per_K": {"600 K": -700, "900 K": -491}, "undoped_conductivity_over_relaxation_time_1e18_per_ohm_m_s": {"600 K": 0.0011, "900 K": 0.037}, "undoped_carriers_of_each_sign_per_cm3": {"600 K": 1.2e+16, "900 K": 4.4e+17}, "fermi_level_above_the_conduction_band_bottom_eV": {"300 K": [-0.06, 0.01, 0.12, 0.46], "600 K": [-0.18, -0.06, 0.1, 0.45], "900 K": [-0.31, -0.14, 0.06, 0.43]}, "conductivity_mass_in_electron_masses": {"300 K": [0.38, 0.38, 0.42, 0.63], "600 K": [0.41, 0.42, 0.45, 0.65], "900 K": [0.46, 0.46, 0.49, 0.66]}, "seebeck_mass_in_electron_masses": {"300 K": [0.56, 0.57, 0.6, 0.83], "600 K": [0.6, 0.6, 0.63, 0.83], "900 K": [0.63, 0.64, 0.66, 0.84]}, "highest_power_factor_over_relaxation_time_1e10_W_per_m_K2_s": {"300 K": 4.7, "600 K": 13, "900 K": 25}, "doping_at_that_power_factor_per_cm3": {"300 K": 4e+19, "600 K": 1e+20, "900 K": 3e+20}, "seebeck_coefficient_at_that_power_factor_microvolt_per_K": {"300 K": -134, "600 K": -131, "900 K": -124}, "gap_of_these_bands_eV": 0.9}, "structure": {"origin_choice": 2, "cell": {"a": 10.359}, "sites": [["Hf", "16c", 0, 0, 0], ["S", "32e", 0.246, 0.246, 0.246]], "relaxed_in": "r²SCAN", "starting_structure": "a calculated one from the Alexandria database"}, "ground_state": {"method": "r²SCAN", "program": "dft", "energy_above_hull_meV_per_atom": 9, "magnetic_order": "none"}, "notes_on_the_results": {"notes": ["The undoped crystal's own electrons and holes change the coefficient by 10 μV/K or more up to 10¹⁸ per cm³ at 900 K, and the second set's often at heavier doping and lower temperature too. Those values hang on the gap, and on giving electrons and holes the same relaxation time. r²SCAN usually makes a gap too narrow. HSE06 gives these bands a gap of 1.37 eV.", "The bands have a gap of 0.90 eV, against a gap of 0.95 eV without spin–orbit coupling.", "Within 0.3 eV of their bottom, the conduction bands have minima at Γ (one valley, shared by 2 bands).", "The undoped values hang on the gap, and the coefficient above all on the assumption that electrons and holes have the same relaxation time. At 600 K they hold only for a perfect crystal, since a real one's defects can outnumber so few carriers. At 300 K the gap is too wide for the sums to give them.", "The remaining notes are on the crystal's structure and ground state.", "The crystal lies 9 meV per atom above another structure of this formula, one from the Materials Project in space group P-3m1.", "At its size, the gap in r²SCAN is typically 20 to 40% too narrow, by our tests, and can be under half the real one."]}, "run_times": {"this_property": ["r²SCAN+SOC single point with band energies, 3 runs (12 atoms, 4×4×4 k-mesh): from 10 s (bands at 10 k-points) to 22 s (bands at 42 k-points) on 16 vCPUs (AMD EPYC), summing to 44 s.", "BoltzTraP2, band interpolation and Boltzmann transport (12 atoms, 9 bands, 38 irreducible k-points): 2 s on 4 vCPUs (AMD EPYC).", "BoltzTraP2, band interpolation and search for valleys (12 atoms, 9 bands, 38 irreducible k-points): 1 s on 4 vCPUs (AMD EPYC).", "Together these used 12 vCPU-minutes."]}}